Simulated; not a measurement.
{"series": "B as an interstitial at the interfaces of IrAl (CsCl type)", "what_changes": "the other material or the faces that meet", "about": "These values are gathered from the members' own records, and the series may have further members that aren't given here. A pair of members is compared in the methods that have both. The methods disagree on it if two put it in opposite orders, each by more than any stated margin, and it's otherwise too close to tell if one is within that margin. Signs are counted likewise. A percentage is null where the mean size is within the margin. Agreement between methods doesn't show that they're right.", "quantities": [{"quantity": "segregation energy, in eV: the guest's lowest form at the interface less its lowest in the bulk, so negative where it's bound", "methods_and_checks": ["r²SCAN relaxations, from a learned potential's search, with the other methods as single points on those structures, scaled to their own lattices. They're at 0 K, with one guest in a small periodic cell. A guest is kept to its named sort of site, in the bulk too, though it may prefer another. In our tests on 6 cases at interfaces, twice the area moved the lowest segregation energy by 0.04 eV on average (8% of the mean size, and at most 0.11 eV), and the change in the work of separation by 0.07 eV on average (8% of the mean size, and at most 0.18 eV). Harder searches on other potentials found a form over 0.05 eV lower, in the bulk or at the interface, in none of 20 random cases, and on the faces in 4 of 20. None of those tests had a compound wire or SiO2. An added guest in a conducting compound has many forms. The perfect crystal's energy, from which a segregation energy counts, is corrected to a cell of 432 sites, by r²SCAN's change there, in every method. Too few measurements could be compared to pass or fail our segregation energies at interfaces. Against the only one, a loosely measured enthalpy at Al's interface with Al₂O₃, r²SCAN bound the guest too weakly, by 57% of the measured size."], "members": [{"member": "coincidence interface of IrAl(110) with Ta-terminated WC-type TaN(0001)", "r²SCAN": -4.22, "PBEsol": -4.16, "RPBE": -3.78}, {"member": "metastable form of the coincidence interface of IrAl(110) with O-terminated α-quartz SiO2(0001)", "note": "The clean interface is only metastable. In r²SCAN, at the interface, the cell without the guest is magnetic, which may be an artefact.", "r²SCAN": -6.17, "PBEsol": -5.77, "RPBE": -5.35}, {"member": "coincidence interface of IrAl(110) with O-terminated α-quartz SiO2(0001)", "note": "In r²SCAN, at the interface, the cell without the guest is magnetic, which may be an artefact.", "r²SCAN": -6.04, "PBEsol": -5.73, "RPBE": -5.27}], "agreement": {"margin": 0.05, "all methods": {"on_each_member's_sign": {"agree": 3, "disagree": 0}, "on_each_pair's_order": {"agree": 2, "disagree": 0, "too_close_to_tell": 1}}, "PBEsol against r²SCAN": {"on_each_member's_sign": {"agree": 3, "disagree": 0}, "on_each_pair's_order": {"agree": 2, "disagree": 0, "too_close_to_tell": 1}, "mean_difference": 0.257, "mean_absolute_difference_as_percent_of_the_mean_size": 4.7, "mean_absolute_difference_in_changes_between_members_as_percent_of_their_mean_size": 17.4}, "RPBE against r²SCAN": {"on_each_member's_sign": {"agree": 3, "disagree": 0}, "on_each_pair's_order": {"agree": 3, "disagree": 0}, "mean_difference": 0.677, "mean_absolute_difference_as_percent_of_the_mean_size": 12.4, "mean_absolute_difference_in_changes_between_members_as_percent_of_their_mean_size": 19.5}}}, {"quantity": "change in the ideal work of separation, in eV for each guest, when the interface is parted into two free faces, with the guest on the face of the wire", "methods_and_checks": ["r²SCAN relaxations, from a learned potential's search, with the other methods as single points on those structures, scaled to their own lattices. They're at 0 K, with one guest in a small periodic cell. A guest is kept to its named sort of site, in the bulk too, though it may prefer another. In our tests on 6 cases at interfaces, twice the area moved the lowest segregation energy by 0.04 eV on average (8% of the mean size, and at most 0.11 eV), and the change in the work of separation by 0.07 eV on average (8% of the mean size, and at most 0.18 eV). Harder searches on other potentials found a form over 0.05 eV lower, in the bulk or at the interface, in none of 20 random cases, and on the faces in 4 of 20. None of those tests had a compound wire or SiO2. An added guest in a conducting compound has many forms. This sort missed its lab check, of the sign of a guest's effect on adhesion. With the guest in the lowest form that counted on either face, r²SCAN (in some cases r²SCAN+rVV10) had the right sign in 12 of 13 cases where it lowers a measured adhesion, and in 6 of 11 where it raises one (3 of 11 before we found values on oxides' faces unsound, and stopped counting them). With the guest kept on the wire's face those were 9 of 13 and 9 of 11. Most of the measurements are loose, and a bare face can be far more reactive than a real one."], "members": [{"member": "coincidence interface of IrAl(110) with Ta-terminated WC-type TaN(0001)", "note": "In r²SCAN, on the faces, the cell without the guest is magnetic, which may be an artefact. The clean IrAl parts more easily within itself, so this isn't where the joint would break, and its own atoms may also gain by staying on the other face.", "r²SCAN": -0.11, "PBEsol": 0.13, "RPBE": 0.12}, {"member": "metastable form of the coincidence interface of IrAl(110) with O-terminated α-quartz SiO2(0001)", "note": "The clean interface is only metastable. In r²SCAN, at the interface, the cell without the guest is magnetic, which may be an artefact. In r²SCAN, on the faces, the cell without the guest is magnetic, which may be an artefact. The clean IrAl parts more easily within itself, so this isn't where the joint would break, and its own atoms may also gain by staying on the other face. So its faces are metastable, and the value of a guest that disturbs them is unsure by up to about 3.0 eV. The bare oxygen-rich face is far more reactive than a real one, and the lowest way of pairing its oxygens wasn't searched for.", "r²SCAN": 0.8, "PBEsol": 0.72, "RPBE": 0.59}, {"member": "coincidence interface of IrAl(110) with O-terminated α-quartz SiO2(0001)", "note": "In r²SCAN, at the interface, the cell without the guest is magnetic, which may be an artefact. The clean IrAl parts more easily within itself, so this isn't where the joint would break, and its own atoms may also gain by staying on the other face. So its faces are metastable, and the value of a guest that disturbs them is unsure by up to about 1.8 eV. The bare oxygen-rich face is far more reactive than a real one, and the lowest way of pairing its oxygens wasn't searched for.", "r²SCAN": 0.79, "PBEsol": 1.07, "RPBE": 0.7}], "agreement": {"margin": 0.05, "all methods": {"on_each_member's_sign": {"agree": 2, "disagree": 1}, "on_each_pair's_order": {"agree": 2, "disagree": 0, "too_close_to_tell": 1}}, "PBEsol against r²SCAN": {"on_each_member's_sign": {"agree": 2, "disagree": 1}, "on_each_pair's_order": {"agree": 2, "disagree": 0, "too_close_to_tell": 1}, "mean_difference": 0.147, "mean_absolute_difference_as_percent_of_the_mean_size": 35.3, "mean_absolute_difference_in_changes_between_members_as_percent_of_their_mean_size": 39.6}, "RPBE against r²SCAN": {"on_each_member's_sign": {"agree": 2, "disagree": 1}, "on_each_pair's_order": {"agree": 2, "disagree": 0, "too_close_to_tell": 1}, "mean_difference": -0.0233, "mean_absolute_difference_as_percent_of_the_mean_size": 31.2, "mean_absolute_difference_in_changes_between_members_as_percent_of_their_mean_size": 48.4}}}]}